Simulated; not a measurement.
{"formula": "Mg2NbIr2", "space_group": "Cmmm", "property": "electric field gradients and quadrupole couplings", "method": {"name": "r²SCAN", "program": "dft", "known_error": "These runs use's own PAW data, which differ from the ground state's."}, "notes": ["The gradients are for atoms at rest. Vzz is the tensor's principal value of largest size. A coupling is the size of eQVzz/h, for the isotope's tabulated quadrupole moment Q (Stone, IAEA, INDC(NDS)-0833, 2021).", "Spin–orbit coupling is left out, which can move the gradients at and beside Ir. In our tests it moved some heavy elements' by next to nothing, and Bi's in Bi₂Se₃ by over half."], "caution": "Some of these results are doubtful; see the notes after them.", "structure": {"cell": {"a": 3.013, "b": 19.56, "c": 2.989}, "sites": [["Mg", "4i", 0, 0.1748, 0], ["Nb", "2a", 0, 0, 0], ["Ir", "4j", 0, 0.4124, 0.5]], "relaxed_in": "r²SCAN", "starting_structure": "a calculated one from the Alexandria database"}, "values": {"sites": {"Mg": {"Vzz_1e21_V_per_m2": 1.02, "asymmetry": 0.49, "isotope": "25Mg", "quadrupole_coupling_size_MHz": 4.93, "highest_NQR_line_MHz": 1.42}, "Nb": {"Vzz_1e21_V_per_m2": 0.53, "asymmetry": 0.66, "isotope": "93Nb", "quadrupole_coupling_size_MHz": 4.08, "highest_NQR_line_MHz": 0.655}, "Ir": {"Vzz_1e21_V_per_m2": 5.52, "asymmetry": 0.43, "Vzz_axis": "along b", "isotope": "191Ir", "quadrupole_coupling_size_MHz": 109, "highest_NQR_line_MHz": 56.1}}}, "ground_state": {"method": "r²SCAN", "program": "dft", "energy_above_hull_meV_per_atom": 66, "magnetic_order": "none"}, "notes_on_the_results": {"notes": ["By Löwdin's projections in the DFT code, Ir's d orbitals hold 8.22 electrons, and dxy + dx²−y² − (dxz + dyz)/2 − dz² is −0.17, with z along the axis of Vzz. These counts move charge from anions to cations, so they compare only between sites with like neighbours, and to about 0.03 electron. A positive imbalance makes Vzz more positive, but uneven p orbitals, which aren't counted, often outweigh it.", "The gradient at Ir is less sure than the known error says.", "At Mg and Nb, a coarser mesh of k-points may change the gradient by up to a quarter, or by 0.04 × 10²¹ V/m² where it is small."]}, "run_times": {"this_property": ["r²SCAN single point with electric field gradients (5 atoms, 4,788 k-points): 2.0 min on 4 vCPUs (Intel Xeon).", "r²SCAN single point with electric field gradients on a coarser k-mesh as a check (5 atoms, 2,112 k-points): 49 s on 4 vCPUs (Intel Xeon).", "r²SCAN single point (5 atoms, 1,040 k-points): 16 s on 4 vCPUs (AMD EPYC).", "Together these used 12 vCPU-minutes."]}}